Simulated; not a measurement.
{"formula": "NiCu", "space_group": "P4/mmm", "property": "phonon-limited electrical resistivity", "method": {"name": "An attempt at harmonic phonons and their coupling to each spin's electrons by linear response in PBEsol, without spin–orbit coupling", "program": "dft", "known_error": "It leaves out magnons and disorder of the spins, and in our tests it gave 0.24 to 0.79 times the measured resistivities of seven magnets that are ordered at 300 K, and Fe's current a polarisation of 21%, against 77% measured in a film (arXiv:2412.20531)."}, "notes": ["It's in PBEsol since the DFT code's linear response in r²SCAN doesn't take magnets."], "caution": "The crystal's structure or ground state is in some doubt; see the notes after the results.", "structure": {"cell": {"a": 2.484, "c": 3.531}, "sites": [["Ni", "1a", 0, 0, 0], ["Cu", "1d", 0.5, 0.5, 0.5]], "relaxed_in": "r²SCAN", "starting_structure": "an ordered model of a disordered alloy, made by putting other elements into a structure from the Materials Project or the Crystallography Open Database and relaxing it with the learned potential PET-OMat"}, "values": {"resistivity_300K_microohm_cm": null}, "ground_state": {"method": "r²SCAN", "program": "dft", "energy_above_hull_meV_per_atom": 80, "magnetic_order": "ferromagnetic"}, "notes_on_the_results": {"notes": ["No value is given. PBEsol loses its moments, so the response would be of another state than the ground state's. Either state may be the real one.", "The remaining notes are on the crystal's structure and ground state.", "Another structure of this formula, one from the Materials Project in space group R-3m, lies 41 meV per atom below the crystal.", "DFT often gives a metal weak moments that the real one lacks, so this one's may not be real."]}, "run_times": {"this_property": ["PBEsol single point (2 atoms, 392 k-points, spin-polarised): 4 s on 4 vCPUs (AMD EPYC).", "PBEsol relaxation, 3 runs (2 atoms): from 8 s (3,920 k-points, 5 steps) to 16 s (9,386 k-points, spin-polarised, 2 steps) on 4 vCPUs (AMD EPYC), summing to 40 s.", "Together these used 2.9 vCPU-minutes."]}}